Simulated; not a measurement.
{"formula": "BaZrO3", "space_group": "Pm-3m", "property": "relaxed structure and ground state", "method": {"name": "revPBE+D3", "program": "dft", "in_general": "The crystal is relaxed with density functional theory in a plane-wave PAW code, using revPBE+D3, with spin. That is revPBE, a GGA functional, with the D3(BJ) correction for dispersion forces. DFT starts from a learned potential's guess (PET-MAD or PET-OMat) where that lies near the starting structure, and from the starting structure too where the guess goes far. A few collinear magnetic orders are tried wherever a moment survives, and the relaxation keeps the starting symmetry unless such an order lowers it. All this is at 0 K, for perfectly ordered crystals, without zero-point energy, spin–orbit coupling or a Hubbard U."}, "structure": {"cell": {"a": 4.206}, "sites": [["Ba", "1a", 0, 0, 0], ["Zr", "1b", 0.5, 0.5, 0.5], ["O", "3c", 0, 0.5, 0.5]], "relaxed_in": "revPBE+D3", "starting_structure": "a measured one from the Crystallography Open Database", "before_relaxation": {"space_group": "Pm-3m", "cell": {"a": 4.191}, "sites": [["Ba", "1a", 0, 0, 0], ["Zr", "1b", 0.5, 0.5, 0.5], ["O", "3c", 0, 0.5, 0.5]]}}, "values": {"volume_Å3_per_atom": 14.88, "density_g_per_cm3": 6.17, "formation_energy_eV_per_atom": -3.289, "band_gap_eV": 3.25, "least_direct_gap_eV": 3.46, "magnetic_order": "none"}, "measured": ["Measured at an unlisted temperature: a = 4.191 Å (Levin et al., Journal of Solid State Chemistry 175, 170, 2003; COD 1532743). The relaxed volume is 1.1% larger."], "notes_on_the_results": {"notes": ["Relaxed BaZrO₃: space group Pm-3m, 5 atoms in the primitive cell, 14.88 Å³ per atom, 6.17 g/cm³", "Neighbours: Ba has 12 O at 2.97 Å [BaO₁₂ cuboctahedron]. Zr has 6 O at 2.10 Å [ZrO₆ octahedron]. O has 2 Zr at 2.10 Å (180° apart) and 4 Ba at 2.97 Å. The shortest Ba–Zr distance is 3.64 Å.", "Formation energy: −3.289 eV per atom, from bcc Ba (space group Im-3m), hcp Zr (space group P6_3/mmc) and O₂ molecules.", "Magnetism: no moments survive from a start with parallel spins.", "Band gap (revPBE+D3): 3.25 eV, indirect, from R to Γ. The least direct gap is 3.46 eV, at Γ."]}, "run_times": {"this_calculation": ["revPBE+D3 single point, 2 runs (5 atoms): 3 s (128 k-points, spin-polarised) and 4 s (500 k-points) on 4 vCPUs (Intel Xeon).", "revPBE+D3 relaxation (5 atoms, 128 k-points, 4 steps): 4 s on 4 vCPUs (Intel Xeon).", "revPBE+D3 single point with band energies, 2 runs (5 atoms, 128 k-points): 1 s (bands at 4 k-points) and 5 s (bands at 49 k-points) on 4 vCPUs (Intel Xeon).", "s-dftd3, D3 dispersion energies at several volumes (5 atoms): 1 s on 4 vCPUs (AMD EPYC).", "Together these used 72 vCPU-seconds."]}}